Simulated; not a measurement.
{"series": "Capture at the (0/-1) level of F_i in silicon, alone and with a neighbouring defect", "what_changes": "the neighbour", "about": "These values are gathered from the members' own records, and the series may have further members that aren't given here. A pair of members is compared in the methods that have both. The methods disagree on it if two put it in opposite orders, each by more than any stated margin, and it's otherwise too close to tell if one is within that margin. Signs are counted likewise. A percentage is null where the mean size is within the margin. Agreement between methods doesn't show that they're right.", "quantities": [{"quantity": "the level above the valence band, in eV", "methods_and_checks": ["DFT, in supercells of 120 to 224 sites, with the screened hybrid HSE06, r²SCAN with 1/ε∞ of exact exchange (DD-r²SCAN), the middle-range hybrid HISS and plain r²SCAN. Each has its own band edges and its own curves, along the line between the two charges' minima. A small v is a vacancy. HSE06's levels passed their lab check, missing 55 measured ones, mostly in Si, Ge and GaN, by 0.13 eV on average (10% of the gap), while HISS's and r²SCAN's failed it. HSE06's differences within a host missed by 0.14 eV, nearly their own mean size, its only three in oxides were about 0.4 eV too shallow, and no gate oxide or silicon nitride was checked."], "members": [{"member": "v_Si–F_i", "note": "Its own record has further notes.", "DD-r²SCAN": 0.88, "HISS": 1.11, "r²SCAN": 0.68}, {"member": "C_i–F_i", "HSE06": 0.74, "DD-r²SCAN": 0.74, "HISS": 0.99, "r²SCAN": 0.51}, {"member": "Zn_Si–F_i", "HSE06": 0.45, "DD-r²SCAN": 0.43, "HISS": 0.61, "r²SCAN": 0.25}, {"member": "Au_Si–F_i", "note": "Its own record has further notes. In Au_Si–F_i(0), Au has left its site.", "HSE06": 0.89, "DD-r²SCAN": 0.86, "HISS": 1.08, "r²SCAN": 0.67}]}, {"quantity": "the mean of the two charges' relaxation energies, in eV", "methods_and_checks": ["DFT, in supercells of 120 to 224 sites, with the screened hybrid HSE06, r²SCAN with 1/ε∞ of exact exchange (DD-r²SCAN), the middle-range hybrid HISS and plain r²SCAN. Each has its own band edges and its own curves, along the line between the two charges' minima. A small v is a vacancy. These missed their lab check: 20 in HSE06, mostly in GaN, were too large by 0.17 eV on average (53% of their mean), as an offset and not a factor, though changes within a host were good to 28%."], "members": [{"member": "v_Si–F_i", "note": "Its own record has further notes.", "HSE06": 0.2, "DD-r²SCAN": 0.17, "HISS": 0.15, "r²SCAN": 0.13}, {"member": "C_i–F_i", "HISS": 0.14, "r²SCAN": 0.08}, {"member": "Zn_Si–F_i", "HSE06": 0.18, "HISS": 0.23}, {"member": "Au_Si–F_i", "note": "Its own record has further notes. In Au_Si–F_i(0), Au has left its site.", "HSE06": 0.2, "DD-r²SCAN": 0.2, "HISS": 0.23}]}, {"quantity": "the classical barrier to capturing an electron, in eV, where the level is in the gap and the curves give one under 2.5", "methods_and_checks": ["DFT, in supercells of 120 to 224 sites, with the screened hybrid HSE06, r²SCAN with 1/ε∞ of exact exchange (DD-r²SCAN), the middle-range hybrid HISS and plain r²SCAN. Each has its own band edges and its own curves, along the line between the two charges' minima. A small v is a vacancy. These missed their lab check: half of 16 in HSE06 were 0.12 to 2.3 eV where the measured activation energy is under 0.09, so a high one doesn't show that the real capture is slow."], "members": [{"member": "v_Si–F_i", "note": "Its own record has further notes. DD-r²SCAN's and HISS's rest on an extended curve.", "HSE06": 0.0, "DD-r²SCAN": 0.01, "HISS": 0.0, "r²SCAN": 0.01}, {"member": "C_i–F_i"}, {"member": "Zn_Si–F_i", "note": "HSE06's, DD-r²SCAN's, HISS's and r²SCAN's rest on an extended curve."}, {"member": "Au_Si–F_i", "note": "Its own record has further notes. In Au_Si–F_i(0), Au has left its site. HISS's rests on an extended curve.", "HSE06": 0.04, "DD-r²SCAN": 0.07, "r²SCAN": 0.01}]}, {"quantity": "the classical barrier to capturing a hole, in eV, where the level is in the gap and the curves give one under 2.5", "methods_and_checks": ["DFT, in supercells of 120 to 224 sites, with the screened hybrid HSE06, r²SCAN with 1/ε∞ of exact exchange (DD-r²SCAN), the middle-range hybrid HISS and plain r²SCAN. Each has its own band edges and its own curves, along the line between the two charges' minima. A small v is a vacancy. These missed their lab check: half of 16 in HSE06 were 0.12 to 2.3 eV where the measured activation energy is under 0.09, so a high one doesn't show that the real capture is slow."], "members": [{"member": "v_Si–F_i", "note": "Its own record has further notes. HSE06's and r²SCAN's rest on an extended curve."}, {"member": "C_i–F_i", "note": "HSE06's, DD-r²SCAN's, HISS's and r²SCAN's rest on an extended curve."}, {"member": "Zn_Si–F_i", "note": "HSE06's, DD-r²SCAN's and HISS's rest on an extended curve."}, {"member": "Au_Si–F_i", "note": "Its own record has further notes. In Au_Si–F_i(0), Au has left its site. HSE06's is not found, as too few points count."}]}]}